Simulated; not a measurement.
{"formula": "Tl3Mn2SnCl9", "space_group": "P-3m1", "property": "relaxed structure and formation energy", "method": {"name": "r²SCAN+U+rVV10 (U = 1.7 eV on Mn)", "program": "our DFT code", "known_error": "On oxides and halides with a U in our tests, it missed measured formation enthalpies by 0.03 eV per atom and volumes by 2% on average. Its competing phases and elements may have used any of our builds. Put on one zero, their energies agreed within 0.13 meV per atom in nine of ten, but about one magnetic run in fifty ended in another state."}, "notes": ["A learned potential took the relaxation's first steps, and DFT finished it. No distortion of lower symmetry was looked for, except any that an order of spins or orbitals brings, so the crystal may be unstable against one.", "The values with spin–orbit coupling rest on a further run, with no atom moved and the spins started along c. All the others leave it out. In our tests on six compounds, our DFT code and VASP differed by 0.01 eV per atom on average in the coupling's effect on the formation energy.", "The hull is built from a list of measured and predicted phases of these elements, in the same method. Most of those were relaxed by a learned potential and then loosely by DFT, which in a few left the potential's cell as it was.", "The energies of the metals with a U, and of O₂, F₂ and Cl₂, each have a shift that is fitted to measured formation enthalpies.", "A label such as Tl1 counts that element's sites, in the structure's order.", "The formation energy is relative to hcp Tl, Mn's fitted energy, grey Sn and Cl₂'s fitted energy.", "Our list of phases has no other structure of this formula, so none was compared.", "In our tests on five chlorides and bromides, the gap in r²SCAN with a U was up to 1.5 eV too narrow.", "With spin–orbit coupling a gap in r²SCAN+U+rVV10 is usually too narrow, so it needn't be nearer the real one than the gap without.", "r²SCAN+U+rVV10 can choose the wrong magnetic order, or give one to a crystal that really has none."], "values": {"formation_energy_eV_per_atom": -1.324, "energy_above_hull_meV_per_atom": 52, "band_gap_eV": 2.94, "gap_is_direct": false, "least_direct_gap_eV": 3.05, "density_g_per_cm3": 4.67, "volume_Å3_per_atom": 27.52, "magnetic_order": "antiferromagnetic", "kind_of_order_is_decided_in_this_method": true, "net_moment_μB_per_formula_unit": 0.0, "formation_energy_with_spin_orbit_eV_per_atom": -1.282, "band_gap_with_spin_orbit_eV": 2.6, "dimensions_of_bonding": 3, "is_polar": false, "nearest_neighbours_Å": {"Mn–Cl": 2.46, "Sn–Cl": 2.75, "Tl–Cl": 3.35}, "neighbours": {"Tl1": "12 Cl (6 at 3.55 and 6 at 3.59 Å) [TlCl₁₂ cuboctahedron]", "Tl2": "9 Cl (3 at 3.35 and 6 at 3.60 Å) [3 more Cl at 4.28 Å]", "Mn": "6 Cl (3 at 2.46 and 3 at 2.54 Å) [MnCl₆ octahedron]", "Sn": "6 Cl at 2.75 Å [SnCl₆ octahedron, angles 83 to 97°]", "Cl1": "2 Mn at 2.54 Å (180° apart) and 4 Tl (2 at 3.35 and 2 at 3.59 Å)", "Cl2": "1 Mn at 2.46 Å, 1 Sn at 2.75 Å (Mn–Cl–Sn 174°) and 3 Tl (1 at 3.55 and 2 at 3.60 Å)"}, "lowest_mixture_of_other_formulas": [{"formula": "TlMnCl3", "space_group": "Pnma", "share_of_atoms": 0.667, "formation_energy_eV_per_atom": -1.48, "structure_is_from": "the Materials Project"}, {"formula": "TlSn2Cl5", "space_group": "I4/mcm", "share_of_atoms": 0.213, "formation_energy_eV_per_atom": -1.169, "structure_is_by_analogy": true}, {"formula": "Tl3SnCl5", "space_group": "P4_1", "share_of_atoms": 0.12, "formation_energy_eV_per_atom": -1.167, "structure_is_by_analogy": true}], "energy_above_that_mixture_meV_per_atom": 52}, "structure": {"cell": {"a": 7.182, "c": 9.24}, "sites": [["Tl", "1a", 0, 0, 0], ["Tl", "2d", "1/3", "2/3", 0.2843], ["Mn", "2d", "1/3", "2/3", 0.8406], ["Sn", "1b", 0, 0, 0.5], ["Cl", "3e", 0.5, 0, 0], ["Cl", "6i", 0.1695, 0.8305, 0.6915]], "relaxed_in": "r²SCAN+U+rVV10 (U = 1.7 eV on Mn)", "before_relaxation": {"source": "a calculated one from the Alexandria database", "space_group": "P-3m1", "cell": {"a": 7.295, "c": 9.375}, "sites": [["Tl", "1a", 0, 0, 0], ["Tl", "2d", "1/3", "2/3", 0.2726], ["Mn", "2d", "1/3", "2/3", 0.8359], ["Sn", "1b", 0, 0, 0.5], ["Cl", "3e", 0.5, 0, 0], ["Cl", "6i", 0.1703, 0.8297, 0.6923]]}}, "notes_on_the_results": {"notes": ["Through its 12 Cl, Tl1 shares faces with 6 Tl, 6 Mn and 2 Sn, and corners with 6 Tl. Through its 9 Cl, Tl2 shares faces with 3 Tl and 4 Mn, edges with 3 Sn, and corners with 9 Tl. Through its 6 Cl, Mn shares faces with 7 Tl, and corners with 3 Mn (Mn–Cl–Mn 180°) and 3 Sn. Through its 6 Cl, Sn shares faces with 2 Tl, edges with 6 Tl, and corners with 6 Mn.", "Occupations of the d shells' natural orbitals, out of 1 for each spin, with U = 1.7 eV on Mn: Mn, majority 1.00 × 3, 0.99 × 2 and minority 0.10 × 2, 0.03 × 3.", "The band gap is indirect, from K to L. The least direct gap lies at L."]}, "run_times": {"relaxation_and_ground_state": ["The learned potential PET-OMat, first guess at the structure, which DFT may not use (15 atoms): 6 s on 4 vCPUs (AMD EPYC).", "Our DFT code, r²SCAN+U+rVV10 single point, 7 runs (spin-polarised): from 15 s (15 atoms, 18 k-points, light settings) to 31 s (15 atoms, 48 k-points, light settings) on 4 vCPUs (Intel Xeon), summing to 2.7 min.", "Our DFT code, r²SCAN+U+rVV10 single point, 4 runs (30 atoms, spin-polarised, light settings): from 10 s (18 k-points) to 25 s (24 k-points) on 16 vCPUs (Intel Xeon), summing to 62 s.", "Our DFT code, r²SCAN+U+rVV10 relaxation, 3 runs (15 atoms, spin-polarised): from 11 s (108 k-points, 4 steps) to 20 s (108 k-points, 2 steps) on 16 vCPUs, summing to 49 s.", "Our DFT code, r²SCAN+U+rVV10 single point with band energies, 3 runs (15 atoms, spin-polarised): from 8 s (108 k-points, bands at 8 k-points) to 22 s (18 k-points, bands at 9 k-points) on 16 vCPUs, summing to 41 s.", "Our DFT code, r²SCAN+U+rVV10+SOC single point with band energies, 2 runs (15 atoms, 18 k-points): 35 s (bands at 9 k-points) and 58 s (with a search for the band edges over many further k-points) on 16 vCPUs (Intel Xeon).", "Together these used 76 vCPU-minutes."]}}